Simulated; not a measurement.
{"formula": "Cu2O3", "space_group": "R-3c", "property": "infrared spectrum", "method": {"name": "r²SCAN, from the harmonic vibrations at Γ and the Born charges, with those charges from Berry phases, and with the electronic permittivity in PBEsol+U (U = 7 eV on Cu)", "program": "dft", "known_error": "In our tests of r²SCAN on 200 measured infrared and Raman lines of 41 crystals, half of the frequencies were within 1.6% and nine in ten within 7%, soft ones worst, but no intensity was compared with a measurement; none of those tests was on a magnet."}, "notes": ["By symmetry, the optical modes are 2A1g + 5Eg, seen in Raman spectra alone; 2A2u + 4Eu, seen in infrared spectra alone; and 2A1u + 3A2g, seen in neither.", "Only a few kinds of bond are examined in naming a mode's motion, so it may also stretch others.", "The lines are at their harmonic, transverse frequencies. Stability away from Γ wasn't calculated. Intensities are areas, averaged over directions and for a mole of the formula as it's written. A relative one has the largest as 100, and is null where symmetry forbids the line. Brackets give the direction of the field that is absorbed. Only the main shares of the kinetic energy are given.", "The remaining notes are on the crystal's structure and ground state.", "r²SCAN can choose the wrong magnetic order, or give one to a crystal that really has none."], "caution": "Some of these results are doubtful; see the notes after them.", "structure": {"cell": {"a": 4.915, "c": 13.437}, "sites": [["Cu", "12c", 0, 0, 0.1521], ["O", "18e", 0.3055, 0, 0.25]], "relaxed_in": "r²SCAN", "starting_structure": "a calculated one from the Alexandria database"}, "values": {"infrared_active_lines": 6, "strongest_line_cm-1": 497, "its_intensity_km_per_mol": 1676, "total_intensity_km_per_mol": 3358, "highest_polar_longitudinal_frequency_cm-1": 529, "lines": [{"frequency_cm-1": 203, "symmetry": "A2g", "relative_intensity": null, "raman_active": false, "kinetic_energy": "Cu 94%"}, {"frequency_cm-1": 243, "symmetry": "Eu (⊥ c)", "relative_intensity": 4, "raman_active": false, "kinetic_energy": "Cu 95%"}, {"frequency_cm-1": 253, "symmetry": "A1g", "relative_intensity": null, "raman_active": true, "kinetic_energy": "Cu 94%"}, {"frequency_cm-1": 259, "symmetry": "Eg", "relative_intensity": null, "raman_active": true, "kinetic_energy": "Cu 93%"}, {"frequency_cm-1": 288, "symmetry": "Eg", "relative_intensity": null, "raman_active": true, "kinetic_energy": "Cu 50%, O 50%"}, {"frequency_cm-1": 331, "symmetry": "Eg", "relative_intensity": null, "raman_active": true, "kinetic_energy": "Cu 52%, O 48%"}, {"frequency_cm-1": 333, "symmetry": "A1u", "relative_intensity": null, "raman_active": false, "kinetic_energy": "Cu 100%"}, {"frequency_cm-1": 344, "symmetry": "A2u (∥ c)", "relative_intensity": 10, "raman_active": false, "kinetic_energy": "O 89%"}, {"frequency_cm-1": 376, "symmetry": "Eu (⊥ c)", "relative_intensity": 7, "raman_active": false, "kinetic_energy": "O 92%"}, {"frequency_cm-1": 410, "symmetry": "A2g", "relative_intensity": null, "raman_active": false, "kinetic_energy": "O 95%"}, {"frequency_cm-1": 419, "symmetry": "Eg", "relative_intensity": null, "raman_active": true, "kinetic_energy": "O 99%", "motion": "stretches Cu–O"}, {"frequency_cm-1": 484, "symmetry": "Eu (⊥ c)", "relative_intensity": 2, "raman_active": false, "kinetic_energy": "O 97%", "motion": "stretches Cu–O"}, {"frequency_cm-1": 497, "symmetry": "Eu (⊥ c)", "relative_intensity": 100, "raman_active": false, "kinetic_energy": "O 79%, Cu 21%", "motion": "stretches Cu–O"}, {"frequency_cm-1": 498, "symmetry": "A2u (∥ c)", "relative_intensity": 78, "raman_active": false, "kinetic_energy": "O 84%, Cu 16%", "motion": "stretches Cu–O"}, {"frequency_cm-1": 523, "symmetry": "A1u", "relative_intensity": null, "raman_active": false, "kinetic_energy": "O 100%", "motion": "stretches Cu–O"}, {"frequency_cm-1": 535, "symmetry": "A1g", "relative_intensity": null, "raman_active": true, "kinetic_energy": "O 94%", "motion": "stretches Cu–O"}, {"frequency_cm-1": 571, "symmetry": "A2g", "relative_intensity": null, "raman_active": false, "kinetic_energy": "O 99%", "motion": "stretches Cu–O"}, {"frequency_cm-1": 591, "symmetry": "Eg", "relative_intensity": null, "raman_active": true, "kinetic_energy": "O 96%", "motion": "stretches Cu–O"}]}, "ground_state": {"method": "r²SCAN", "program": "dft", "energy_above_hull_meV_per_atom": 66, "magnetic_order": "antiferromagnetic"}, "notes_on_the_results": {"notes": ["HSE06 gave no electronic permittivity. The response to a field didn't converge with the k-points of our usual mesh, and no finer one was run. So PBEsol stood in for HSE06, with a U of 7 eV on Cu. In our tests PBEsol+U's value was 8 to 34% above HSE06's in seven magnets, and 81% in one with a narrow gap, so it doesn't compare well with another crystal's in HSE06.", "The Born charges, as means over directions and each element's atoms, are 2.95 for Cu and −1.97 for O. A line's dipole needn't follow from the mean Born charges, since their principal values run from −2.68 to −0.82 for O.", "The remaining notes are on the crystal's structure and ground state.", "Without a U, the gap in r²SCAN of a compound with moments on an open d shell can be several times too narrow."]}, "run_times": {"this_property": ["r²SCAN finite-difference Γ-point phonons with their ground state (10 atoms, 432 k-points, spin-polarised): 6.1 min on 16 vCPUs (AMD EPYC).", "r²SCAN single point with Berry-phase polarisation, 6 runs (10 atoms, 8×8×8 k-mesh, spin-polarised): 29 s to 3.5 min each on 16 vCPUs, summing to 11 min.", "HSE06 single point (10 atoms, 108 k-points, spin-polarised): 20 s on 16 vCPUs (AMD EPYC).", "HSE06 DFPT permittivity and Born charges with their ground state (10 atoms, 108 k-points, spin-polarised): 29 min on 16 vCPUs (AMD EPYC).", "PBEsol+U single point, 9 runs (10 atoms, spin-polarised): from 5 s (4×4×4 k-mesh, light settings) to 25 s (100 k-points) on 4 vCPUs (AMD EPYC), summing to 2.1 min.", "PBEsol+U search for the lowest filling of the orbitals, 2 runs (10 atoms, 3×3×3 k-mesh, spin-polarised, light settings): 4 to 5 s each on 4 vCPUs (AMD EPYC).", "PBEsol+U single point with band energies, 2 runs (10 atoms, 432 k-points, spin-polarised): 12 s (bands at 179 k-points) and 15 s (bands at 250 k-points) on 16 vCPUs (AMD EPYC).", "PBEsol+U single point with band energies (10 atoms, 432 k-points, bands at 90 k-points, spin-polarised): 19 s on 4 vCPUs (AMD EPYC).", "PBEsol+U DFPT permittivity and Born charges with their ground state (10 atoms, 432 k-points, 1,024-point k-mesh for the field's response in a reduced basis, 3,888-point k-mesh for the sum of the electric susceptibility, spin-polarised): 9.8 min on 32 vCPUs (AMD EPYC).", "Together these used 18 vCPU-hours."]}}